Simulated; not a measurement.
{"material": "amorphous SiO₂/largely crystalline HfO₂ with an oxide layer of 50% Mg and 50% Sr", "family": "dipole layers between amorphous silica and largely crystalline hafnia", "design": {"dopant": "Mg", "codopant": "Sr", "share": 50}, "added_cations_1e14_per_cm2": {"Mg": 3.63, "Sr": 3.63}, "method": "Learned potentials made this structure. NEP89 quenched the two films, and PET-MAD relaxed them, and then, with every mass set to 25 u, melted the middle of the stack at 5000 K, held it at 3200 K for 4.5 ps, cooled it to 1400 K in 9 ps and then to 100 K, and relaxed it. r²SCAN at 500 eV (PAW, Γ point, dipole correction) then relaxed it for up to 12 steps, towards 0.12 eV/Å. Atoms tagged 0 stayed where the potentials put them, and those tagged 2 moved as one body. The undoped stacks' and crystalline oxides' values were calculated beforehand in the DFT code, with the same PAW files. A threshold shift is the vacuum step of a blank, which is the same stack with a layer of HfO₂, less this stack's.", "check_against_measurements": "This method missed its check: for six elements, differences between mean shifts were 0.32 V off, where 0.25 was allowed and predicting no change gives 0.44. That supports a large change's direction, and not its size. The other quantities are unchecked. Measured with Sr alone, in other stacks: the most negative of five caps of unknown dose (Kirsch et al., Applied Physics Letters, 2008), whose shifts were 0.25 to 0.6 V in size (Sivasubramani et al., VLSI Symposium 2007).", "limits": "There is no silicon channel, gate metal or fixed charge, and the layer was put at the interface by hand. The potentials have no explicit long-range electrostatics. PET-MAD's energies favour large dipoles more than r²SCAN's do, so it probably exaggerates differences between layers. The slab's free faces can set its gap. The melt's height is fixed by an assumed volume for each oxide, which the added thickness mostly repeats.", "note": "This is one small glass. Its step scatters from glass to glass by 0.6 to 1.2 V, depending on the layer, so only the mean of many is a prediction. A state's shares are as the DFT code divides it among the atoms, and another division would give other shares.", "zero_of_the_shifts": "The blank only adds HfO₂ to HfO₂, which should shift nothing, yet its vacuum step lies 0.26 ± 0.05 V from that of the stack with no layer, for an unknown cause. So the zero of these shifts is unsure by about that much, and those from the blank were mostly more negative than the measured ones.", "threshold_shift_of_all_cells_V": {"mean": -0.717, "standard_error": 0.08, "cells": 128, "mean_from_the_stack_with_no_layer": -0.452}, "r2SCAN": {"vacuum_step_hafnia_less_silica_eV": -1.858, "slab_gap_eV": 3.266, "highest_filled_state_shares": {"Si": 0.04, "O": 0.94, "Hf": 0.0, "Mg": 0.0, "Sr": 0.02}, "lowest_empty_state_shares": {"Si": 0.0, "O": 0.39, "Hf": 0.61, "Mg": 0.0, "Sr": 0.0}, "threshold_shift_V": -0.163, "largest_force_left_eV_per_angstrom": 0.079, "dopants": {"Mg": {"effective_coordination_number": 4.56, "oxygen_bond_angstrom": 2.042, "share_of_its_oxygens_on_Si": 0.22, "share_of_its_oxygens_on_Hf": 0.89}, "Sr": {"effective_coordination_number": 3.88, "oxygen_bond_angstrom": 2.476, "share_of_its_oxygens_on_Si": 0.81, "share_of_its_oxygens_on_Hf": 0.44}}, "Si_O_Si_bridges": 40, "oxygens_on_one_Si": 16, "O_O_bonds": 0}, "structure_from_the_learned_potentials": {"cell_angstrom": [10.5, 10.5, 29.0], "elements": "Si O O Si O O Si O O O O O O O O O O O Si Si O Si O O O O Si Si O O Si O O Si Si O Si O Si Si O O O O Si Si O O O O O O O Si Si O O O Si Si Si O O Si O O O Si O O O Si O Hf Hf O Hf O O O Hf O O Hf O O O O O O Hf Hf Hf O O O O Hf O Hf Hf O O Hf Hf O O Hf O Hf Hf O Hf O Hf O Hf O O O O O Hf O O Hf O O O Hf O O O O O O O O O O O Hf O Hf Mg Mg Mg O Sr O O O O O O Mg Sr O Sr Sr", "tags": "1101100101110010011011110110010001000101000001111001001000110110100010101112221221122122211212112222111212211222211211112211221211212112212211121111111111111111", "positions_angstrom": [[5.259, 2.613, 15.795], [3.432, 6.899, 9.877], [6.627, 9.704, 5.63], [0.716, 5.466, 12.211], [6.381, 1.704, 15.058], [6.718, 4.893, 7.824], [4.509, 2.993, 8.537], [5.866, 2.978, 9.444], [7.6, 8.615, 7.922], [9.865, 4.942, 9.425], [1.628, 6.849, 12.143], [9.198, 0.697, 15.819], [5.556, 5.339, 5.487], [1.045, 4.351, 6.147], [1.464, 0.554, 11.458], [8.348, 3.036, 8.487], [1.243, 9.675, 5.761], [7.495, 4.83, 10.394], [4.413, 8.06, 10.476], [0.204, 8.68, 6.537], [5.916, 7.718, 9.986], [6.553, 1.892, 13.4], [0.192, 1.822, 13.37], [8.039, 8.588, 12.593], [4.457, 6.346, 7.606], [2.361, 8.499, 14.05], [2.93, 7.345, 13.073], [7.862, 9.688, 6.707], [9.864, 2.401, 6.45], [1.282, 4.471, 11.021], [4.021, 10.445, 8.646], [7.293, 3.114, 6.039], [2.915, 6.08, 5.513], [0.34, 3.696, 9.895], [3.371, 5.82, 8.669], [4.822, 3.277, 6.957], [7.117, 3.914, 9.068], [6.976, 0.492, 12.674], [1.555, 5.878, 6.403], [8.874, 5.767, 10.396], [3.652, 4.265, 9.086], [3.831, 10.454, 5.526], [1.917, 5.953, 7.984], [3.85, 1.557, 8.736], [6.113, 4.17, 6.485], [0.096, 1.316, 11.851], [7.479, 9.757, 10.278], [9.654, 5.871, 11.815], [5.148, 2.47, 12.866], [1.891, 1.73, 6.379], [5.171, 9.845, 7.665], [10.184, 2.484, 10.742], [8.015, 0.734, 7.195], [0.844, 2.901, 6.884], [5.835, 8.66, 16.239], [9.223, 9.119, 6.029], [2.683, 10.059, 7.811], [0.941, 3.118, 8.497], [7.935, 9.97, 11.843], [7.355, 8.352, 9.489], [2.395, 0.167, 6.324], [3.634, 6.064, 13.777], [7.441, 8.715, 16.317], [8.362, 2.306, 7.016], [9.441, 0.128, 11.688], [4.749, 7.971, 5.607], [0.517, 7.113, 6.146], [4.431, 6.442, 5.992], [8.508, 7.258, 9.906], [0.293, 8.938, 8.144], [0.692, 4.896, 13.7], [5.069, 9.499, 6.066], [4.884, 9.906, 15.752], [4.065, 5.79, 15.81], [9.425, 0.429, 17.701], [3.743, 9.121, 21.694], [4.86, 7.372, 21.983], [6.225, 0.37, 23.455], [2.96, 1.732, 18.463], [3.741, 5.626, 21.694], [4.858, 0.371, 21.98], [0.032, 9.018, 17.543], [7.75, 2.981, 13.341], [7.524, 9.115, 23.084], [3.743, 2.124, 21.692], [7.415, 4.229, 18.784], [8.993, 5.618, 21.695], [6.269, 2.116, 21.497], [8.668, 0.365, 23.505], [7.384, 7.101, 18.953], [6.07, 5.655, 19.313], [2.275, 9.12, 23.087], [9.182, 3.706, 17.983], [3.419, 3.873, 23.507], [0.178, 7.238, 15.449], [2.194, 4.115, 19.262], [8.668, 3.864, 23.504], [4.857, 3.874, 21.98], [8.672, 7.367, 23.511], [7.52, 2.115, 23.081], [3.546, 0.415, 16.955], [8.123, 1.857, 18.423], [10.204, 7.439, 19.832], [2.272, 2.122, 23.082], [1.625, 8.567, 16.005], [0.976, 3.872, 23.456], [8.994, 9.115, 21.694], [1.098, 8.955, 19.361], [5.299, 8.733, 17.823], [10.112, 7.367, 21.986], [10.108, 3.867, 21.981], [1.023, 9.11, 21.503], [7.523, 5.616, 23.084], [5.033, 7.393, 19.953], [6.489, 8.974, 19.398], [3.424, 7.374, 23.513], [1.302, 2.259, 19.386], [5.426, 7.246, 15.555], [10.23, 5.57, 17.763], [5.292, 4.179, 15.356], [6.271, 9.113, 21.499], [6.231, 7.367, 23.457], [0.496, 5.246, 15.67], [10.21, 3.844, 19.837], [6.226, 3.87, 23.455], [2.272, 5.622, 23.086], [0.259, 0.355, 19.721], [1.019, 2.115, 21.499], [5.074, 3.77, 19.868], [6.339, 2.218, 19.266], [6.27, 5.617, 21.498], [2.612, 9.431, 18.12], [1.02, 5.616, 21.501], [3.77, 1.996, 15.623], [9.489, 3.868, 15.956], [3.418, 0.373, 23.505], [8.992, 2.114, 21.691], [5.566, 0.396, 19.721], [0.981, 7.366, 23.462], [0.977, 0.372, 23.456], [4.646, 5.558, 17.869], [0.958, 5.664, 19.403], [2.198, 7.193, 19.406], [10.108, 0.366, 21.981], [3.774, 3.683, 18.239], [3.774, 7.604, 18.379], [9.247, 2.357, 14.6], [4.067, 8.004, 12.055], [0.714, 8.988, 10.327], [2.916, 7.299, 16.611], [4.005, 9.586, 10.022], [0.104, 2.178, 17.812], [2.294, 4.745, 16.256], [2.011, 0.04, 15.801], [5.4, 2.47, 17.454], [8.978, 7.781, 18.12], [5.946, 4.73, 12.924], [8.231, 9.646, 18.794], [2.78, 0.982, 13.549], [8.978, 9.011, 14.65]]}, "structure_after_r2SCAN": {"cell_angstrom": [10.5, 10.5, 29.0], "elements": "Si O O Si O O Si O O O O O O O O O O O Si Si O Si O O O O Si Si O O Si O O Si Si O Si O Si Si O O O O Si Si O O O O O O O Si Si O O O Si Si Si O O Si O O O Si O O O Si O Hf Hf O Hf O O O Hf O O Hf O O O O O O Hf Hf Hf O O O O Hf O Hf Hf O O Hf Hf O O Hf O Hf Hf O Hf O Hf O Hf O O O O O Hf O O Hf O O O Hf O O O O O O O O O O O Hf O Hf Mg Mg Mg O Sr O O O O O O Mg Sr O Sr Sr", "tags": "1101100101110010011011110110010001000101000001111001001000110110100010101112221221122122211212112222111212211222211211112211221211212112212211121111111111111111", "positions_angstrom": [[5.487, 2.637, 15.656], [3.468, 6.905, 9.865], [6.627, 9.704, 5.63], [0.807, 5.488, 12.131], [6.642, 1.743, 14.97], [6.718, 4.893, 7.824], [4.509, 2.993, 8.537], [5.864, 2.987, 9.45], [7.6, 8.615, 7.922], [9.884, 4.943, 9.38], [1.709, 6.873, 12.062], [9.422, 0.689, 15.678], [5.556, 5.339, 5.487], [1.045, 4.351, 6.147], [1.632, 0.627, 11.293], [8.348, 3.036, 8.487], [1.243, 9.675, 5.761], [7.531, 4.836, 10.384], [4.476, 8.053, 10.436], [0.204, 8.68, 6.537], [5.972, 7.72, 9.95], [6.784, 1.875, 13.309], [0.397, 1.789, 13.279], [8.269, 8.536, 12.468], [4.457, 6.346, 7.606], [2.475, 8.531, 13.918], [3.025, 7.34, 12.986], [7.862, 9.688, 6.707], [9.864, 2.401, 6.45], [1.36, 4.51, 10.929], [4.021, 10.445, 8.646], [7.293, 3.114, 6.039], [2.915, 6.08, 5.513], [0.366, 3.719, 9.873], [3.371, 5.82, 8.669], [4.822, 3.277, 6.957], [7.117, 3.914, 9.068], [7.222, 0.442, 12.677], [1.555, 5.878, 6.403], [8.92, 5.772, 10.365], [3.652, 4.265, 9.086], [3.831, 10.454, 5.526], [1.917, 5.953, 7.984], [3.85, 1.557, 8.736], [6.113, 4.17, 6.485], [0.254, 1.321, 11.755], [7.554, 9.774, 10.249], [9.734, 5.87, 11.765], [5.373, 2.425, 12.763], [1.891, 1.73, 6.379], [5.171, 9.845, 7.665], [10.231, 2.515, 10.735], [8.015, 0.734, 7.195], [0.844, 2.901, 6.884], [6.072, 8.661, 16.044], [9.223, 9.119, 6.029], [2.683, 10.059, 7.811], [0.941, 3.118, 8.497], [8.129, 9.942, 11.772], [7.414, 8.358, 9.484], [2.395, 0.167, 6.324], [3.705, 6.052, 13.684], [7.676, 8.669, 16.118], [8.362, 2.306, 7.016], [9.635, 0.094, 11.596], [4.749, 7.971, 5.607], [0.517, 7.113, 6.146], [4.431, 6.442, 5.992], [8.544, 7.244, 9.868], [0.293, 8.938, 8.144], [0.841, 4.879, 13.598], [5.069, 9.499, 6.066], [5.135, 9.925, 15.574], [4.266, 5.798, 15.671], [9.666, 0.448, 17.551], [4.004, 9.132, 21.523], [5.121, 7.384, 21.812], [6.486, 0.381, 23.284], [3.192, 1.743, 18.296], [4.002, 5.637, 21.523], [5.119, 0.382, 21.809], [0.276, 9.043, 17.395], [7.966, 2.973, 13.202], [7.784, 9.126, 22.912], [4.004, 2.134, 21.521], [7.638, 4.241, 18.617], [9.254, 5.63, 21.524], [6.53, 2.126, 21.326], [8.929, 0.376, 23.334], [7.626, 7.115, 18.804], [6.308, 5.672, 19.147], [2.536, 9.131, 22.916], [9.409, 3.716, 17.835], [3.68, 3.884, 23.336], [0.4, 7.233, 15.347], [2.441, 4.121, 19.137], [8.928, 3.875, 23.333], [5.118, 3.885, 21.809], [8.933, 7.378, 23.34], [7.781, 2.126, 22.91], [3.8, 0.424, 16.795], [8.356, 1.876, 18.258], [10.454, 7.452, 19.663], [2.533, 2.133, 22.912], [1.838, 8.592, 15.882], [1.237, 3.883, 23.285], [9.255, 9.126, 21.523], [1.345, 8.966, 19.202], [5.548, 8.74, 17.636], [10.373, 7.378, 21.815], [10.369, 3.878, 21.81], [1.284, 9.121, 21.332], [7.784, 5.627, 22.912], [5.27, 7.412, 19.78], [6.722, 8.99, 19.219], [3.685, 7.385, 23.342], [1.541, 2.27, 19.217], [5.614, 7.252, 15.374], [10.469, 5.571, 17.619], [5.513, 4.198, 15.204], [6.532, 9.124, 21.328], [6.492, 7.378, 23.286], [0.71, 5.251, 15.564], [10.453, 3.855, 19.676], [6.487, 3.881, 23.284], [2.533, 5.633, 22.915], [0.5, 0.366, 19.565], [1.28, 2.126, 21.328], [5.314, 3.788, 19.706], [6.579, 2.239, 19.102], [6.531, 5.628, 21.327], [2.865, 9.444, 17.972], [1.281, 5.627, 21.33], [4.007, 2.011, 15.47], [9.689, 3.878, 15.823], [3.679, 0.384, 23.334], [9.253, 2.125, 21.52], [5.792, 0.411, 19.545], [1.242, 7.377, 23.291], [1.238, 0.383, 23.285], [4.874, 5.582, 17.711], [1.212, 5.67, 19.24], [2.438, 7.201, 19.232], [10.369, 0.377, 21.81], [4.002, 3.7, 18.089], [4.015, 7.616, 18.207], [9.46, 2.368, 14.484], [4.19, 7.988, 12.015], [0.914, 9.027, 10.27], [3.136, 7.322, 16.451], [4.028, 9.575, 10.01], [0.345, 2.196, 17.649], [2.511, 4.743, 16.156], [2.255, 0.056, 15.663], [5.62, 2.495, 17.312], [9.215, 7.788, 17.955], [6.158, 4.698, 12.794], [8.458, 9.656, 18.608], [2.969, 1.053, 13.405], [9.25, 9.015, 14.497]]}, "run_times": ["melt and quench of 2 cells with the learned potential PET-MAD, 64 runs (160 atoms): 1,977 to 6,755 s each on 4 vCPUs (AMD EPYC, Intel Xeon).", "r²SCAN relaxation, 128 runs (160 atoms): 87 to 1,146 s each on 16 vCPUs (AMD EPYC, Intel Xeon).", "HSE06 single point, 4 runs (160 atoms): 406 to 487 s each on 16 vCPUs (AMD EPYC)."]}